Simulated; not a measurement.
{"formula": "ErRhGa", "space_group": "Pnma", "property": "electric field gradients and quadrupole couplings", "method": {"name": "r²SCAN", "program": "our DFT code", "known_error": "In our tests on 74 crystals, 83 quadrupole couplings of various elements lay typically 10% from the measured ones, and within 25% four times in five, though small ones can be far off."}, "notes": ["The gradients are for atoms at rest. Vzz is the tensor's principal value of largest size. A coupling is the size of eQVzz/h, for the isotope's tabulated quadrupole moment Q (Stone, IAEA, INDC(NDS)-0833, 2021).", "In our tests on five metals of lanthanides with 4f in the core, each relaxed in both codes, our DFT code's and VASP's gradients at atoms other than the lanthanide and Pt differed by up to a quarter, and small ones and their asymmetries by more.", "Any hyperfine field from the 4f moments of Er is left out.", "The remaining notes are on the crystal's structure and ground state.", "Er is calculated as trivalent, with its 4f electrons held in the core, so their moment and levels are left out. Its PAW file is pslibrary's, regenerated with an added f projector that was set by agreement with VASP."], "caution": "Some of these results are doubtful; see the notes after them.", "values": {"sites": {"Er": {"Vzz_1e21_V_per_m2": null}, "Rh": {"Vzz_1e21_V_per_m2": 10.6, "asymmetry": 0.01}, "Ga": {"Vzz_1e21_V_per_m2": -5.15, "asymmetry": 0.96, "Vzz_axis": "at 29° to its shortest bond (to Rh)", "isotope": "69Ga", "quadrupole_coupling_size_MHz": 21.3, "highest_NQR_line_MHz": 12.2}}}, "structure": {"cell": {"a": 6.708, "b": 4.243, "c": 7.716}, "sites": [["Er", "4c", 0.0294, 0.25, 0.186], ["Rh", "4c", 0.2658, 0.25, 0.8853], ["Ga", "4c", 0.1506, 0.25, 0.5661]], "relaxed_in": "r²SCAN", "starting_structure": "a calculated one from the Materials Project"}, "ground_state": {"method": "r²SCAN", "program": "our DFT code", "energy_above_hull_meV_per_atom": 0, "magnetic_order_without_4f_moments": "none"}, "notes_on_the_results": {"notes": ["In 10²¹ V/m², Vzz comes out as +6.88 (asymmetry 0.27) at Er. That isn't given as a value, since the 4f electrons are frozen as a round shell, which leaves out their own gradient.", "By Löwdin's projections, Ga's p orbital along the axis of Vzz holds 0.85 electrons, and the two across it 0.73 each on average. These counts move charge from anions to cations, so they compare only between sites with like neighbours, and to about 0.03 electron. In our tests an imbalance of under 0.2 electron followed the gradient poorly.", "At Rh, a coarser mesh of k-points may change the gradient by up to a quarter, or by 0.04 × 10²¹ V/m² where it is small.", "Where the asymmetry is near 1, Vzz's sign and axis say little.", "The remaining notes are on the crystal's structure and ground state.", "Learned potentials relaxed some other structures of this formula and put them higher, and DFT didn't calculate them, so one may still be lower."]}, "run_times": {"this_property": ["Our DFT code, r²SCAN single point with electric field gradients, 2 runs (12 atoms): 10 s (420 k-points) and 18 s (840 k-points) on 16 vCPUs (AMD EPYC).", "Our DFT code, r²SCAN single point (12 atoms, 420 k-points): 22 s on 16 vCPUs (AMD EPYC).", "Together these used 13 vCPU-minutes."]}}